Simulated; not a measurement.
{"title": "Cl(g) + H* → HCl(g), at a surface Si atom on H-covered Si(111)", "sort": "abstraction by a radical", "process": "epitaxy on Si from the vapour, or its doping, pretreatment or contamination", "equation": "Cl(g) + H* → HCl(g)", "surface": "H-covered Si(111): unreconstructed. Each dangling bond bears H. The site is a surface Si atom. In the equation, * marks a group on the surface.", "molecules": ["atomic chlorine"], "series": [{"series": "abstraction by a radical, as the reaction changes (crystal: Si; face: (111); cover of the other sites: H; at a surface Si atom)", "what_changes": "the reaction", "here": "Cl(g) + H* → HCl(g)"}, {"series": "abstraction by a radical, as the face changes (reaction: Cl(g) + H* → HCl(g); crystal: Si; cover of the other sites: H)", "what_changes": "the face", "here": "(111), at a surface Si atom"}, {"series": "abstraction by a radical, as the crystal changes (reaction: Cl(g) + H* → HCl(g); face: (111); cover of the other sites: H)", "what_changes": "the crystal", "here": "Si, at a surface Si atom"}], "method": {"slab": "The slab has 8 atomic layers, and was built at the bulk's r²SCAN+rVV10 lattice constants. Its lowest two layers are held, as is the underside's ending of H. The top's reconstruction and cover were chosen, and weren't tested against others. For this record DFT relaxed all but the 27 held atoms of the slab's 90 (Si₇₂H₁₈), in a periodic cell of 11.53 by 11.53 Å at 120° (1.15 nm²) that is 30 Å high. Any DFT that went into making the slab beforehand, as for its lattice constants, was done in our DFT code, another plane-wave PAW code.", "dft": "Plane-wave PAW DFT in VASP 6.6.1, with a cutoff of 500 eV, a 2×2 mesh of k-points shifted from Γ by 0.5 and 0.5 of a step, Gaussian smearing of 0.02 eV and a dipole correction. Each gas is one molecule in a box, at the same cutoff. The PAW datasets are VASP's Cl_h, H_GW and Si, whose projectors are applied in real space on slabs. Structures were converged on r²SCAN+rVV10's own forces, to 0.03 eV/Å unless a doubt says otherwise, by our optimiser, in which a learned potential only chooses the next point. Each energy is then a single point from a fresh start, with its total moment held at a whole number. Where a closed shell on a slab had orbitals that polarise easily, or a narrow gap, a start with opposed moments was tried too, and a triplet if that won, if the gap was narrow or, in r²SCAN+rVV10, if one atom had filled and empty levels close together. A molecule with a small gap was tried at other total moments. Other methods began from r²SCAN+rVV10's moments, and on a slab kept an open shell's total. The lowest state is given, and that search can miss a lower one. The values in HSE06-D3(BJ), rev-vdW-DF2 and RPBE are such single points on r²SCAN+rVV10's structures, and not those methods' own minima or saddles. RPBE has no dispersion term, so can put a state that dispersion binds, as it does a large adsorbed molecule, far too high. Short launches in RPBE start each run, seed its spins, and print the charges of r²SCAN+rVV10's orbitals, which they then hold still. Their energies and forces, of which VASP can warn, aren't used.", "search": "Paths were searched with the potential PET-MAD (PET-MAD-S 1.6, learned from r²SCAN without spin), with D3(BJ) added. From 1 choice of reacting atoms it relaxed 289 poses with the bonds half made, tried to climb from 7 of them to saddles, and drove the bonds from 30 other starts, and found 28 paths, repeats included. 2 of the lowest paths were then tried in DFT. The record gives one that runs downhill from the gas if there is one, and otherwise the lowest, preferring those without side reactions. Each saddle has a negative curvature in DFT, and was followed down on both sides. A lower path, or another reaction altogether, may exist. Any barrier between the gas and the path's start wasn't searched for in DFT.", "clusters": "A value “on a cluster” is the slab's in HSE06-D3(BJ), plus the named method's less HSE06-D3(BJ)'s on H16ClSi7, which is cut from each structure around the reacting atoms, with H on its 13 cut bonds. A gas is its own cluster. Those runs are PySCF's, all-electron and scalar-relativistic (X2C), with density fitting and no counterpoise correction. The functionals are in x2c-TZVPPall with added diffuse functions, and the VV10 and rVV10 terms are evaluated on densities that were converged without them. CCSD(T) is on restricted Hartree–Fock orbitals in x2c-TZVPPall, with a frozen core, and without the empty natural orbitals that MP2 and HSE06 hardly fill. MP2 adds those orbitals and the step to x2c-QZVPPall with diffuse functions, without extrapolating. Whatever the cluster leaves out, such as most of a molecule's binding by dispersion, stays the hybrid's. As a test of the cut, the change from r²SCAN+rVV10 to HSE06-D3(BJ) in the barrier differs by 0.12 eV between cluster and slab, or 16% of that value. In six other cases, ωB97M-V's values on a cluster lay a mean 0.07 eV (6%) from its values on the whole slab in our DFT code, mostly binding more, and 0.19 eV (25%) for one adsorption.", "zero_point_terms": "They are harmonic, from the vibrations of 6 atoms at and around the reacting bonds, with all the others held. Each is for r²SCAN+rVV10's own states, and needn't suit a method whose value is between others. DFT's are from central differences of 0.03 Å, which soften the turning of an X–H, so that a free H₂'s or HF's reads up to about 200i cm⁻¹. "}, "known_errors": ["This sort of step missed our check against measurements. Against 3 measured activation energies for an H atom to take hydrogen from silicon or diamond, with zero-point terms added and the lowest of our mechanisms for each, r²SCAN+rVV10 was off by 0.15 eV on average (131% of their mean size), and too low in each. Most of that error is diamond's, as silicon has almost no barrier. These checks, and any counts of repeated searches, are from calculations in our DFT code, another code. On our DFT code's structures for 81 cases, VASP's barriers and energies differed from that code's by a mean 0.016 eV in r²SCAN+rVV10 (1.4% of their mean size), by 0.009 eV or less in HSE06-D3(BJ) and RPBE (under 1%), and by 0.031 eV in rev-vdW-DF2 (3%). In the 38 quickest of 64 cases that were repeated whole, r²SCAN+rVV10's values differed by a median 0.013 eV (1%). But three of those searches ended with another path or site, and had values up to fourfold, or 1.5 eV, apart.", "In 94 random steps of this kind, a second search with two to four times the tries found a path more than 0.1 eV lower, or one with no barrier, in 6, where barriers averaged 1.0 eV. Six slower ones hadn't ended, and neither search can find a mechanism that wasn't among its routes.", "In our DFT code, a finer k-mesh moved barriers and reaction energies by under 0.01 eV on average (under 1%), and by 0.17 eV at most.", "Energies are electronic ones, extrapolated to no smearing, with no zero-point, thermal or entropy terms and no spin–orbit coupling. They hold for this slab and coverage, and the slab's size wasn't varied for this case."], "doubts": ["Some of these results are doubtful; see the notes after them."], "reacting_bonds": {"site_and_mechanism": "the radical bonds to the H atom", "bonds_to_form": ["Cl91–H89"], "bonds_to_break": ["Si5–H89"]}, "outcome": "One saddle was found on the path.", "values": [{"quantity": "barrier", "definition": "The energy of the saddle less that of the path's start.", "eV": {"r²SCAN+rVV10": 0.75, "CCSD(T) on a cluster": 0.96, "HSE06-D3(BJ)": 0.9, "rev-vdW-DF2": 0.61, "RPBE": 0.59, "ωB97M-V on a cluster": 1.02}, "agreement": "The slab's 3 methods with dispersion span 0.29 eV, or 39% of r²SCAN+rVV10's value.", "zero_point_term_to_add_eV": {"r²SCAN+rVV10": -0.07}}, {"quantity": "saddle's energy from the gas", "definition": "The energy of the saddle less that of the reactants apart. It's negative where the saddle lies below the gas's level.", "eV": {"r²SCAN+rVV10": -0.82, "CCSD(T) on a cluster": -0.38, "HSE06-D3(BJ)": -0.67, "rev-vdW-DF2": -1.03, "RPBE": -0.6, "ωB97M-V on a cluster": -0.49}, "agreement": "The slab's 3 methods with dispersion agree on the sign, and span 0.36 eV, or 44% of r²SCAN+rVV10's value. RPBE, without dispersion, has the same sign as r²SCAN+rVV10.", "zero_point_term_to_add_eV": {"r²SCAN+rVV10": -0.06}}, {"quantity": "reverse barrier", "definition": "The energy of the saddle less that of the path's end.", "eV": {"r²SCAN+rVV10": 0.48, "CCSD(T) on a cluster": 0.72, "HSE06-D3(BJ)": 0.7, "rev-vdW-DF2": 0.34, "RPBE": 0.56, "ωB97M-V on a cluster": 0.66}, "agreement": "The slab's 3 methods with dispersion span 0.36 eV, or 75% of r²SCAN+rVV10's value.", "zero_point_term_to_add_eV": {"r²SCAN+rVV10": -0.04}}, {"quantity": "adsorption energy, with the surface already a radical", "definition": "The energy of the path's start less that of the reactants apart. In that state the surface already has unpaired spins, so the gas isn't merely adsorbed. Only places near the reacting sites were searched.", "eV": {"r²SCAN+rVV10": -1.57, "CCSD(T) on a cluster": -1.33, "HSE06-D3(BJ)": -1.58, "rev-vdW-DF2": -1.64, "RPBE": -1.19, "ωB97M-V on a cluster": -1.51}, "agreement": "The slab's 3 methods with dispersion agree on the sign, and span 0.07 eV, or 4% of r²SCAN+rVV10's value. RPBE, without dispersion, has the same sign as r²SCAN+rVV10.", "zero_point_term_to_add_eV": {"r²SCAN+rVV10": 0.02}}, {"quantity": "reaction energy", "definition": "The energy of the products apart less that of the reactants apart. It's negative where the step releases energy. The surface after was relaxed from this path's end, and may not be in its lowest form.", "eV": {"r²SCAN+rVV10": -1.09, "CCSD(T) on a cluster": -0.96, "HSE06-D3(BJ)": -1.13, "rev-vdW-DF2": -1.13, "RPBE": -1.15, "ωB97M-V on a cluster": -1.0}, "agreement": "The slab's 3 methods with dispersion agree on the sign, and span 0.04 eV, or 4% of r²SCAN+rVV10's value. RPBE, without dispersion, has the same sign as r²SCAN+rVV10.", "zero_point_term_to_add_eV": {"r²SCAN+rVV10": -0.03}}, {"quantity": "reaction energy before anything leaves", "definition": "The energy of the path's end less that of the reactants apart.", "eV": {"r²SCAN+rVV10": -1.3, "CCSD(T) on a cluster": -1.09, "HSE06-D3(BJ)": -1.37, "rev-vdW-DF2": -1.37, "RPBE": -1.17, "ωB97M-V on a cluster": -1.14}, "agreement": "The slab's 3 methods with dispersion agree on the sign, and span 0.07 eV, or 5% of r²SCAN+rVV10's value. RPBE, without dispersion, has the same sign as r²SCAN+rVV10.", "zero_point_term_to_add_eV": {"r²SCAN+rVV10": -0.02}}, {"quantity": "desorption energy of what leaves", "definition": "The energy of the products apart less that of the path's end. It includes the surface's relaxation afterwards, and no barrier to it was searched for.", "eV": {"r²SCAN+rVV10": 0.21, "CCSD(T) on a cluster": 0.13, "HSE06-D3(BJ)": 0.24, "rev-vdW-DF2": 0.24, "RPBE": 0.02, "ωB97M-V on a cluster": 0.14}, "agreement": "The slab's 3 methods with dispersion agree on the sign, and span 0.03 eV, or 14% of r²SCAN+rVV10's value.", "zero_point_term_to_add_eV": {"r²SCAN+rVV10": -0.01}}], "rate_constants": {"about": "log₁₀ of rates in s⁻¹ over one saddle at one site, by harmonic transition-state theory. Each takes its method's energies, and r²SCAN+rVV10's quantum vibrations of the atoms that the zero-point terms cover, with those under 50 cm⁻¹ raised to that. The spread is that of the methods with dispersion. It isn't the whole error, since tunnelling, other paths, anharmonic motion and the other atoms' entropy are left out. None is given where a barrier is too low for the theory, or from a molecule that the method binds by under 3kT. They haven't been checked against measurements, and aren't rates of growth or etching.", "tables": [{"of": "From the path's start over the saddle. The molecule can desorb instead, so this doesn't rank gases by how readily they react.", "rates": [{"celsius": 400, "log10_per_second": {"r²SCAN+rVV10": 8.4, "CCSD(T) on a cluster": 6.8, "HSE06-D3(BJ)": 7.2, "rev-vdW-DF2": 9.4, "RPBE": 9.6, "ωB97M-V on a cluster": 6.3}, "spread_in_decades": 3.1}, {"celsius": 600, "log10_per_second": {"r²SCAN+rVV10": 9.6, "CCSD(T) on a cluster": 8.4, "HSE06-D3(BJ)": 8.7, "rev-vdW-DF2": 10.4, "RPBE": 10.5, "ωB97M-V on a cluster": 8.0}, "spread_in_decades": 2.4}, {"celsius": 800, "log10_per_second": {"r²SCAN+rVV10": 10.4, "CCSD(T) on a cluster": 9.4, "HSE06-D3(BJ)": 9.7, "rev-vdW-DF2": 11.0, "RPBE": 11.1, "ωB97M-V on a cluster": 9.1}, "spread_in_decades": 1.9}, {"celsius": 1000, "log10_per_second": {"r²SCAN+rVV10": 10.9, "CCSD(T) on a cluster": 10.1, "HSE06-D3(BJ)": 10.3, "rev-vdW-DF2": 11.5, "RPBE": 11.6, "ωB97M-V on a cluster": 9.8}, "spread_in_decades": 1.7}]}, {"of": "Backwards from the path's end over the saddle. The molecule can desorb instead, so this doesn't rank gases by how readily they react.", "rates": [{"celsius": 400, "log10_per_second": {"r²SCAN+rVV10": 9.2, "CCSD(T) on a cluster": null, "HSE06-D3(BJ)": 7.5, "rev-vdW-DF2": 10.2, "RPBE": null, "ωB97M-V on a cluster": null}}, {"celsius": 600, "log10_per_second": {"r²SCAN+rVV10": null, "CCSD(T) on a cluster": null, "HSE06-D3(BJ)": 8.7, "rev-vdW-DF2": null, "RPBE": null, "ωB97M-V on a cluster": null}}]}]}, "notes": ["In the potential, 23 of the 28 paths that were found reached the product with no saddle.", "HSE06-D3(BJ)'s values, and any that build on them, are less sure for the saddle, where r²SCAN+rVV10's gap is under 0.3 eV, since exact exchange on so few k-points can open a false gap.", "HSE06-D3(BJ)'s exact exchange is on VASP's coarser grid (PRECFOCK = Fast). "], "states": {"about": "All of these are r²SCAN+rVV10's, unless a key names another method. An atom's number is its place in the cell, and a bonded neighbour is any atom within about 1.3 times the sum of the covalent radii, which at a saddle can be a mere contact. Energies count from the surface before the step, with any arriving gas far away. An imaginary wavenumber is from DFT's curvature along a direction that the optimiser's model gave, so its size is roughly a lower limit. Stiff vibrations are the harmonic ones above 1300 cm⁻¹, of the atoms around the reacting bonds alone. An atom's moment is that within its Voronoi cell. A slab's gap and edges are those of the whole thin slab at its k-points, surface states and underside included, so they aren't the material's own. Those points omit Γ, so they can overstate even the slab's gap, and serve only to compare states. Where a molecule has no bound empty level, its LUMO is a state of its box. The dipole is the whole cell's, and is positive where its positive end is on top. Bader's charges are left out where their basins were doubtful, and on a slab with covalent bonds between like atoms, where their signs can mislead. Hirshfeld's are on another scale, and are usually several times smaller. ", "in_order": [{"state": "the surface before the step", "is": "a minimum", "lengths_Å": {"Si5–H89": 1.5}, "stiff_vibrations_per_cm": [2142], "bonded_neighbours_Å": {"Si5": "H89 1.50, Si18 2.35, Si17 2.35, Si14 2.35", "H89": "Si5 1.50"}, "hirshfeld_charges_e": {"Si5": 0.06, "H89": -0.07}, "gap_eV": {"r²SCAN+rVV10": 1.26, "HSE06-D3(BJ)": 1.68}, "band_edges_from_the_vacuum_eV": {"r²SCAN+rVV10": {"highest_filled": -5.0, "lowest_empty": -3.74}, "HSE06-D3(BJ)": {"highest_filled": -5.24, "lowest_empty": -3.56}}, "dipole_e_Å": 0.0}, {"state": "the arriving gas", "is": "an atom of Cl", "bonded_neighbours_Å": {"Cl91": "none"}, "hirshfeld_charges_e": {"Cl91": 0.0}, "moments_muB": {"molecule": 1.0, "Cl91": 1.0}}, {"state": "the path's start", "is": "a minimum", "energy_eV": -1.57, "lengths_Å": {"Cl91–H89": 2.72, "Si5–H89": 1.49}, "stiff_vibrations_per_cm": [2126], "bonded_neighbours_Å": {"Si5": "H89 1.49, Cl91 2.12, Si17 2.36, Si14 2.36", "H89": "Si5 1.49", "Cl91": "Si5 2.12"}, "hirshfeld_charges_e": {"Si5": 0.13, "H89": -0.07, "Cl91": -0.1}, "moments_muB": {"cell": 1.0, "Si18": 0.49}, "gap_eV": {"r²SCAN+rVV10": 0.68, "HSE06-D3(BJ)": 1.02}, "dipole_e_Å": -0.18, "other_bonds_since_the_reactants": "Si5–Cl91 formed, and Si5–Si18 parted"}, {"state": "the saddle", "is": "a saddle", "energy_eV": -0.82, "lengths_Å": {"Cl91–H89": 1.96, "Si5–H89": 1.54}, "angles_deg": {"Si5–H89–Cl91": 115}, "imaginary_wavenumber_per_cm": 337, "stiff_vibrations_per_cm": [1747], "bonded_neighbours_Å": {"Si5": "H89 1.54, Si17 2.34, Si14 2.34, Si18 2.36", "H89": "Si5 1.54", "Cl91": "none"}, "hirshfeld_charges_e": {"Si5": 0.07, "H89": -0.04, "Cl91": -0.19}, "moments_muB": {"cell": 1.0, "Cl91": 0.43, "H89": 0.12}, "gap_eV": {"r²SCAN+rVV10": 0.05, "HSE06-D3(BJ)": 0.28}, "dipole_e_Å": -0.51}, {"state": "the path's end", "is": "a minimum", "energy_eV": -1.3, "lengths_Å": {"Cl91–H89": 1.32, "Si5–H89": 2.3}, "stiff_vibrations_per_cm": [2374], "bonded_neighbours_Å": {"Si5": "Si18 2.32, Si14 2.33, Si17 2.33", "H89": "Cl91 1.32", "Cl91": "H89 1.32"}, "hirshfeld_charges_e": {"Si5": 0.03, "H89": 0.04, "Cl91": -0.12}, "moments_muB": {"cell": 1.0, "Si5": 0.46, "H89": 0.16}, "gap_eV": {"r²SCAN+rVV10": 0.83, "HSE06-D3(BJ)": 1.21}, "dipole_e_Å": -0.29}, {"state": "the surface after the step", "is": "a minimum", "bonded_neighbours_Å": {"Si5": "Si14 2.33, Si18 2.33, Si17 2.33"}, "hirshfeld_charges_e": {"Si5": 0.02}, "moments_muB": {"cell": 1.0, "Si5": 0.67}, "gap_eV": {"r²SCAN+rVV10": 1.05, "HSE06-D3(BJ)": 1.44}, "band_edges_from_the_vacuum_eV": {"r²SCAN+rVV10": {"highest_filled": -5.02, "lowest_empty": -3.96}, "HSE06-D3(BJ)": {"highest_filled": -5.24, "lowest_empty": -3.8}}, "dipole_e_Å": -0.01}, {"state": "the leaving gas", "is": "a molecule of HCl", "lengths_Å": {"Cl91–H89": 1.28}, "stiff_vibrations_per_cm": [2977], "bonded_neighbours_Å": {"H89": "Cl91 1.28", "Cl91": "H89 1.28"}, "hirshfeld_charges_e": {"H89": 0.11, "Cl91": -0.11}, "homo_lumo_gap_eV": {"r²SCAN+rVV10": 7.79, "HSE06-D3(BJ)": 8.3}}]}, "structures": {"about": "Positions in Å of the reacting groups and the atoms that hold them, with the vacuum along +z. The slab is periodic in its plane, so two bonded atoms may be printed a cell apart. The minima and saddles are r²SCAN+rVV10's.", "the path's start": "Si5 1.59 5.35 18.13; Si14 1.92 3.32 16.97; Si17 0.00 6.66 16.97; Si18 3.89 6.68 16.75; H89 2.75 6.02 18.77; Cl91 0.61 4.79 19.92", "the saddle": "Si5 1.94 5.57 17.63; Si14 1.93 3.33 16.93; Si17 0.00 6.66 16.92; Si18 3.88 6.68 16.87; H89 2.09 5.68 19.16; Cl91 0.71 4.76 20.20", "the path's end": "Si5 1.93 5.55 17.53; Si14 1.93 3.31 16.89; Si17 -0.01 6.66 16.89; Si18 3.87 6.67 16.89; H89 1.54 5.28 19.78; Cl91 1.16 5.00 21.01"}, "notes_on_the_results": {"doubts": ["In the path's start the surface's own atoms have moments of 0.9 μB in all, where they had almost none. So an electron has already passed, or a bond has opened, and any value that counts from that state isn't from the unreacted gas.", "By the path's start, Si5–Si18 parted too. The equation doesn't show that, and the energies include it.", "Another proposed path, which might be lower, came to nothing in DFT. It reacted in another way first.", "In the saddle the slab has no gap over its k-points, as where a carrier spreads through it, so its total moment is only the one that was imposed. "]}, "run_times": ["relaxations with the learned potential PET-MAD and D3(BJ) (90 atoms): 23 s on 8 vCPUs (AMD EPYC).", "search for the step's paths with the learned potential PET-MAD and D3(BJ), 2 runs (91 atoms): 231 to 1,170 s each on 16 vCPUs (AMD EPYC).", "search for the lowest product with the learned potential PET-MAD and D3(BJ) (91 atoms): 54 s on 16 vCPUs (AMD EPYC).", "single points of a molecule or a capped cluster in HSE06-D3(BJ), ωB97M-V, r²SCAN+rVV10, in a triple-zeta basis, in PySCF, 7 runs (1 to 24 atoms): 9 to 515 s each on 8 vCPUs (AMD EPYC).", "CCSD(T) of a molecule or a capped cluster in a triple-zeta basis, with MP2 in a quadruple-zeta one, in PySCF, 2 runs (22 to 23 atoms): 418 to 2,914 s each on 16 vCPUs (Intel Xeon).", "CCSD(T) of a molecule or a capped cluster in a triple-zeta basis, with MP2 in a quadruple-zeta one, in PySCF, 2 runs (1 to 2 atoms): 6 to 10 s each on 8 vCPUs (AMD EPYC).", "CCSD(T) of a molecule or a capped cluster in a triple-zeta basis, with MP2 in a quadruple-zeta one, in PySCF, 3 runs (24 atoms): 2,908 to 2,993 s each on 32 vCPUs (AMD EPYC, Intel Xeon)."]}